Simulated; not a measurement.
{"formula": "RbHgPd2F8", "space_group": "P-1", "property": "relaxed structure and formation energy", "method": {"name": "r²SCAN", "program": "dft", "known_error": "On oxides and halides in our tests, it missed measured formation enthalpies by 0.07 eV per atom and volumes by 1% on average. Its competing phases and elements may have used any of our builds. Put on one zero, their energies agreed within 0.13 meV per atom in nine of ten, but about one magnetic run in fifty ended in another state."}, "notes": ["A learned potential took the relaxation's first steps, and DFT finished it. No distortion of lower symmetry was looked for, except any that an order of spins or orbitals brings, so the crystal may be unstable against one.", "The values with spin–orbit coupling rest on a further run, with no atom moved and the spins started along c. All the others leave it out.", "The hull is built from a list of measured and predicted phases of these elements, in the same method. Most of those were relaxed by a learned potential and then loosely by DFT, which in a few left the potential's cell as it was.", "In our tests the cohesive energies of 22 transition metals missed by 0.4 eV per atom on average, and a compound carries its elements' errors in proportion.", "A label such as F1 counts that element's sites, in the structure's order.", "The formation energy is relative to bcc Rb, solid Hg, fcc Pd (ferromagnetic in r²SCAN, unlike the real metal; the moments lower that metal by about 10 meV per Pd atom) and F₂ molecules.", "Our list of phases has no other structure of this formula, so none was compared.", "r²SCAN can choose the wrong magnetic order, or give one to a crystal that really has none."], "caution": "Some of these results are doubtful; see the notes after them.", "values": {"formation_energy_eV_per_atom": -1.729, "energy_above_hull_meV_per_atom": 82, "cohesive_energy_eV_per_atom": 3.1, "band_gap_eV": 0.2, "gap_is_direct": false, "least_direct_gap_eV": 0.26, "density_g_per_cm3": 5.44, "volume_Å3_per_atom": 16.57, "magnetic_order": "ferromagnetic", "kind_of_order_is_decided_in_this_method": false, "net_moment_μB_per_formula_unit": 1.0, "formation_energy_with_spin_orbit_eV_per_atom": -1.726, "band_gap_with_spin_orbit_eV": 0.18, "dimensions_of_bonding": 3, "is_polar": false, "nearest_neighbours_Å": {"Pd–F": 1.92, "Hg–F": 2.25, "Rb–F": 2.74}, "neighbours": {"Rb": "8 F at 2.74 to 2.95 Å", "Hg": "8 F at 2.25 to 2.75 Å", "Pd": "5 F (4 at 1.92 to 1.98 and 1 at 2.49 Å) [PdF₄ square, angles 86 to 94°]", "F1 and F2": "1 Pd at 1.96 to 1.97 Å, 1 Hg at 2.25 to 2.34 Å (Pd–F–Hg 112 to 124°) and 1 Rb at 2.87 to 2.95 Å", "F3": "2 Pd at 1.98 and 2.49 Å and 2 Hg at 2.50 and 2.75 Å", "F4": "1 Pd at 1.92 Å and 2 Rb at 2.74 and 2.83 Å"}, "shortest_distances_of_other_pairs_Å": {"Hg–Pd": 3.56, "Pd–Pd": 3.66, "Rb–Pd": 3.9}, "lowest_mixture_of_other_formulas": [{"formula": "PdF2", "space_group": "Pa-3", "share_of_atoms": 0.375, "formation_energy_eV_per_atom": -1.412, "structure_is_from": "the Materials Project"}, {"formula": "Rb2PdF6", "space_group": "Fm-3m", "share_of_atoms": 0.375, "formation_energy_eV_per_atom": -2.34, "structure_is_from": "the Materials Project"}, {"formula": "HgF2", "space_group": "Fm-3m", "share_of_atoms": 0.25, "formation_energy_eV_per_atom": -1.614, "structure_is_from": "the Materials Project"}], "energy_above_that_mixture_meV_per_atom": 82}, "structure": {"cell": {"a": 4.374, "b": 5.255, "c": 8.796, "alpha": 84.27, "beta": 88.8, "gamma": 81.29}, "sites": [["Rb", "1a", 0, 0, 0], ["Hg", "1b", 0, 0, 0.5], ["Pd", "2i", 0.4907, 0.5014, 0.2918], ["F", "2i", 0.1018, 0.7393, 0.3111], ["F", "2i", 0.125, 0.7396, 0.7282], ["F", "2i", 0.4157, 0.279, 0.4793], ["F", "2i", 0.4367, 0.2991, 0.8962]], "relaxed_in": "r²SCAN", "before_relaxation": {"source": "a calculated one from the Alexandria database", "space_group": "P-1", "cell": {"a": 4.586, "b": 5.337, "c": 8.843, "alpha": 83.69, "beta": 88.65, "gamma": 81.75}, "sites": [["Rb", "1a", 0, 0, 0], ["Hg", "1b", 0, 0, 0.5], ["Pd", "2i", 0.4875, 0.5053, 0.2914], ["F", "2i", 0.1153, 0.7464, 0.3083], ["F", "2i", 0.1452, 0.7393, 0.7275], ["F", "2i", 0.4019, 0.2833, 0.4796], ["F", "2i", 0.4357, 0.2946, 0.8991]]}}, "notes_on_the_results": {"notes": ["Through its 8 F, Hg shares edges with 2 Hg and 4 Pd, and corners with 4 Pd. Through its 5 F, Pd shares edges with 2 Hg and 1 Pd, and corners with 2 Hg. That count leaves out Rb.", "The PdF₂ in the mixture lies 2 meV per atom below its usual form, which is in space group P4_2/mnm (COD 2310524).", "The magnetic order is undecided, since the lowest states are too close to rank with confidence.", "The gap depends on the order: in r²SCAN and on the same k-points, another state, with opposed spins and no net moment, has a gap that is 0.07 eV wider.", "The band gap is indirect, from the zone-boundary point k = (0, 0.5, 0.5) to the zone-boundary point k = (0.5, 0, 0.5). Both edges of the gap belong to the minority spin. The least direct gap within one spin lies at the zone-boundary point k = (0.5, 0, 0.5). Here k is in the reciprocal axes of the conventional cell.", "Spin–orbit coupling changes the gap by at most a third, and on average narrows the direct gaps by under a third of the least one, so the bands are taken not to be inverted by it.", "In r²SCAN, a gap as narrow as this crystal's is often half the real one, or less."]}, "run_times": {"relaxation_and_ground_state": ["The learned potential PET-MAD, first guess at the structure, which DFT may not use (12 atoms): 8 s on 4 vCPUs (AMD EPYC).", "r²SCAN single point, 2 runs (12 atoms): 17 s (108 k-points, light settings) and 27 s (60 k-points, spin-polarised) on 4 vCPUs (Intel Xeon).", "r²SCAN single point, 28 runs (spin-polarised): from 5 s (12 atoms, 120 k-points, light settings) to 69 s (48 atoms, 32 k-points, light settings) on 16 vCPUs, summing to 8.4 min.", "r²SCAN relaxation (12 atoms, 210 k-points, spin-polarised, 7 steps): 45 s on 16 vCPUs (Intel Xeon).", "r²SCAN single point with band energies, 3 runs (12 atoms, spin-polarised): from 8 s (60 k-points, bands at 19 k-points) to 36 s (216 k-points, bands at 324 k-points) on 16 vCPUs (Intel Xeon), summing to 68 s.", "r²SCAN+SOC single point with band energies, 2 runs (12 atoms, 60 k-points): 22 s (bands at 19 k-points) and 39 s (with a search for the band edges over many further k-points) on 16 vCPUs (Intel Xeon).", "Together these used 3.1 vCPU-hours."]}}